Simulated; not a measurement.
{"formula": "TaMo3Fe8", "space_group": "P3m1", "property": "magnetocrystalline anisotropy and orbital moments", "method": {"name": "r²SCAN with spin–orbit coupling, in the projected form, by second variation, summed by tetrahedra, without the spins' canting", "program": "dft", "known_error": "On 20 ferromagnetic metals in our tests, given their measured structures and orders, it had the measured easy direction for 16 and the anisotropy constant within a factor of two for 10, but another order can reverse its sign. r²SCAN has no unique form for spins that can tilt. On 60 random magnets with small cells, in the DFT code but with smearing, older PAW data and coarser k-meshes, the spin–orbit part in its multicollinear form, which we trust less, differed from the projected form's by a median of 21%, and had the other sign for 6."}, "notes": ["The anisotropy is for 0 K, and includes the dipolar energy. We haven't tested the orbital moments against measurements.", "An element's sites are numbered as they come in the structure.", "The remaining notes are on the crystal's structure and ground state.", "r²SCAN puts the magnetic metals Cr, Fe and Co too low in energy beside many of their compounds, so one that has been made can seem unstable, most of all where that element is among its competing phases.", "r²SCAN can give a metal moments that are too large, or that the real one lacks, and can choose the wrong order."], "caution": "Some of these results are doubtful; see the notes after them.", "structure": {"cell": {"a": 4.819, "c": 7.863}, "sites": [["Ta", "1a", 0, 0, 0], ["Mo", "1a", 0, 0, 0.3836], ["Mo", "1b", "1/3", "2/3", 0.4988], ["Mo", "1b", "1/3", "2/3", 0.8749], ["Fe", "1c", "2/3", "1/3", 0.4386], ["Fe", "1c", "2/3", "1/3", 0.9377], ["Fe", "3d", 0.4972, 0.5028, 0.1899], ["Fe", "3d", 0.8359, 0.1641, 0.6879]], "relaxed_in": "r²SCAN", "starting_structure": "a calculated one from the Alexandria database"}, "values": {"anisotropy_constant_MJ_per_m3": -0.076, "anisotropy_energy_meV_per_magnetic_atom": -0.0094, "easy_plane_at_right_angles_to": "c", "direction_is_clear_of_the_k_point_error": false, "spin_magnetisation_T": 1.54, "orbital_moments_μB": {"spins along c": {"Ta": 0.012, "Mo1": -0.018, "Mo2": -0.007, "Mo3": -0.037, "Fe1": 0.052, "Fe2": 0.059, "Fe3": 0.045, "Fe4": 0.04}, "spins along a": {"Ta": 0.012, "Mo1": -0.019, "Mo2": -0.013, "Mo3": -0.025, "Fe1": 0.043, "Fe2": 0.04, "Fe3": 0.049, "Fe4": 0.047}}}, "ground_state": {"method": "r²SCAN", "program": "dft", "energy_above_hull_meV_per_atom": 119, "magnetic_order": "ferromagnetic"}, "notes_on_the_results": {"notes": ["Spin–orbit coupling is added to the collinear state by second variation. In r²SCAN the spin moments within atomic spheres are Ta −0.25, Mo1 0.17, Mo2 0.14, Mo3 0.45, Fe1 2.72, Fe2 2.67, Fe3 2.64, Fe4 2.69 μB. The magnetic atoms are taken to be those of Fe1, Fe2, Fe3 and Fe4.", "The spins come out lying in the plane at right angles to c. Along c they cost 0.0094 meV per magnetic atom more, so K = −0.076 MJ/m³, to within about 0.083 from the k-points and how they are summed. K is too near its error, so which direction is easier isn't settled.", "In meV per magnetic atom, the energy along a less that along c is made of +0.0115 from spin–orbit coupling in second variation with smearing, −0.0204 from removing the smearing and −0.0004 from the dipolar fields between the atoms (without a sample's shape). Half the change in each element's spin–orbit energy is Ta +0.0097, Mo −0.0196, Fe +0.0276. That splits what two elements cause together equally between them, and would add up to the first part if second order were exact. Here the shares add up to +0.0177, which is far from it, so they are at best a rough guide to which element causes the anisotropy.", "Orbital moments are means over a site's atoms, projected on orthogonalised (Löwdin) atomic orbitals, in second variation, and positive where parallel to the atom's spin.", "The anisotropy field 2|K|/M would be 0.124 T, but no field, magnetic hardness or energy product is given as a value, since K's sign isn't settled.", "The elements' parts nearly cancel, so second variation may be far off a self-consistent result.", "The dipolar part is summed over the spin density of the run without spin–orbit coupling. It leaves out each atom's field on itself, taking an atom to be all the points that lie nearest to it.", "In its projected form, r²SCAN sees the spin density only along the direction that is being tested, so a tilt of the spins away from that direction has no exchange field. Symmetry lets the spins cant when they lie along some of these directions. The projected form leaves out the energy of that canting, which can exceed the whole anisotropy, and reverse its sign.", "By the DFT code's own check, second variation's spin–orbit part may be off even in sign, through terms of higher order in the coupling or too coarse a k-mesh.", "The finest k-mesh has 7,776 points. The directions' energies are summed on it by tetrahedra, which have no smearing but converge more slowly with the k-mesh. The density, the spin and orbital moments and the elements' shares have a Gaussian smearing of 0.1 eV. The PAW data and the cutoff, of 561 eV, are the defaults of the DFT code."]}, "run_times": {"this_property": ["r²SCAN single point (12 atoms, 288 k-points, spin-polarised): 30 s on 8 vCPUs (Intel Xeon).", "NumPy and SciPy, dipolar sum over the spin density: 5 s on 8 vCPUs (Intel Xeon).", "r²SCAN single point with force-theorem magnetic anisotropy, continued from the converged state, 2 runs (12 atoms, 288 k-points, spin-polarised): 5.1 min (2,304-point k-mesh for the non-self-consistent bands) and 13 min (7,776-point k-mesh for the non-self-consistent bands) on 8 vCPUs (Intel Xeon).", "Together these used 2.5 vCPU-hours."]}}